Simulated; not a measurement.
{"material": "HfO2, as a (101) film at +2% biaxial strain", "wanted": "its permittivity, stiffness and piezoelectric constants", "series": ["HfO2, in a cell of 32 formula units, as a film at +2% strain: the film's plane changes", "Fluorite oxides, in a cell of 32 formula units, as a (101) film at +2% strain: the host changes", "HfO2, in a cell of 32 formula units, as a (101) film: the strain changes"], "method": "Plane-wave PAW DFT in our DFT code, at 0 K, in a neutral periodic cell of 32 formula units, Hf32O64, with a smooth cutoff centred at 570 eV (510 in HSE06). Structures were searched with the learned potential PET-MAD, and relaxed on the forces of r²SCAN+rVV10. The film is a bulk cell with no surfaces, whose plane is held at this strain from the same composition's stress-free polar phase (positive is tensile). It can stretch and shear out of that plane. The other phases are clamped to that plane, each in the lowest of the orientations that fit it best. One that wasn't found may last in an orientation that fits less well. Values in r²SCAN, PBEsol and LDA are each relaxed again in that functional, on its own lattice. Gaps are between the last filled and the first empty level on four k-points that include Γ, after a search for lower electronic states, and HSE06's are on the r²SCAN+rVV10 structures. Optical permittivities and Born charges are by perturbation theory, on k-points that our DFT code refines. The ions' harmonic response, the stiffness and the Berry phases are by finite differences on the k-point (¼, ¼, ¼).", "definitions": "Permittivities are relative and at fixed strain, stiffnesses are at fixed field, and piezoelectric constants are the proper ones. All are those of one domain, with no part from moving walls, hopping defects or a change of phase. Axes 1, 2 and 3 are x, y and z, which lie along or near each cell's a, b and c. In the polar phase a is the long axis, and c points along the polarisation as counted from the fluorite structure. The tetragonal phase has a cell like the fluorite's, and its fourfold axis is that of its largest shift, which is usually a. d33f is along the normal of the film, with the plane across it clamped. A mean is a third of the trace. Stiffnesses are the slopes of the stress in the strained state, and C13 is that of σ3. The effective polar frequency is that at which one vibration with all the Born charges' strength would give the ions' part of the permittivity. The shifts are means along axis 3, for a field or a strain along it, and linearity is tested only there. Coordinations are Hoppe's effective ones.", "known_errors": ["Mean errors of r²SCAN+rVV10 against measurements at room temperature, with marks that were set beforehand: monoclinic and polar fluorites' static permittivity, 17% on 4 values (mark 25%); bulk yttria-stabilised zirconia's static permittivity, 21% on 4 values (mark 20%) and 44% on 1 change with doping, which misses; doped tetragonal and cubic films' static permittivity, 41% on 6 values (mark 25%), which misses; yttria-stabilised zirconia's optical permittivity, 9% on 1 value (mark 10%).", "For HfO2 and its alloys alone, the sizes were off by these amounts: static permittivity −31 to +145% (8 values).", "For ZrO2 and its alloys alone, the sizes were off by these amounts: static permittivity −11 to +27% (6 values); optical permittivity +9% (1 value).", "Laboratories differ by up to about half on these permittivities. Stiffnesses, piezoelectric constants, strained films and uncompensated vacancies weren't checked against measurements.", "Against denser k-meshes, in one or two doped cells, the semilocal permittivities, stiffnesses and e33 moved by 0.2% at most, and the shears' e by under 2%, but the one k-point splits tetragonal HfO2's two equal principal values by up to 6%.", "In 16 polar cells VASP, along our DFT code's patterns of shifts, differed on average by 2.9% in the ions' part of ε33, 3.7% in e33 and 0.6% in C33.", "In 3 doped hafnias, the standard deviation between two or three quasi-random arrangements was 0 to 2% in the monoclinic phase's mean static permittivity, 1 to 5% in the polar one's, 18 to 39% in the tetragonal one's and 7 to 43% in e33.", "In 5 doped zirconias, the standard deviation between two or three quasi-random arrangements was 0 to 1% in the monoclinic phase's mean static permittivity, 1 to 10% in the polar one's, 2 to 7% in the tetragonal one's and 3 to 32% in e33."], "doubts": ["Some of these results are doubtful; see the notes after them."], "phases": {"polar orthorhombic (Pca2₁)": {"mean_static_permittivity": {"r²SCAN+rVV10": 23.1, "r²SCAN": 24.1, "PBEsol": 24.7, "LDA": 23.1}, "static_permittivity_normal_to_the_film": {"r²SCAN+rVV10": 20.4, "r²SCAN": 21.2, "PBEsol": 21.6, "LDA": 20.3}, "static_permittivity_11_22_33": {"r²SCAN+rVV10": [19.6, 26.3, 23.4], "r²SCAN": [20.0, 27.6, 24.7], "PBEsol": [20.9, 28.6, 24.5], "LDA": [19.9, 26.7, 22.6]}, "mean_optical_permittivity": {"r²SCAN+rVV10": 4.73, "r²SCAN": 4.7, "PBEsol": 5.13, "LDA": 5.15}, "e33_C_per_m2": {"r²SCAN+rVV10": -1.45, "r²SCAN": -1.49, "PBEsol": -1.4, "LDA": -1.41}, "e31_C_per_m2": {"r²SCAN+rVV10": -2.27, "r²SCAN": -2.81, "PBEsol": -2.24, "LDA": -1.74}, "e32_C_per_m2": {"r²SCAN+rVV10": -1.48, "r²SCAN": -1.64, "PBEsol": -1.46, "LDA": -1.32}, "e15_C_per_m2": {"r²SCAN+rVV10": -0.34, "r²SCAN": -0.45, "PBEsol": -0.34, "LDA": -0.23}, "e24_C_per_m2": {"r²SCAN+rVV10": 0.65, "r²SCAN": 0.62, "PBEsol": 0.71, "LDA": 0.77}, "d33f_pm_per_V": {"r²SCAN+rVV10": -2.49, "r²SCAN": -2.86, "PBEsol": -2.49, "LDA": -2.06}, "C11_C22_C33_GPa": {"r²SCAN+rVV10": [343, 413, 396], "r²SCAN": [303, 405, 394], "PBEsol": [329, 393, 379], "LDA": [378, 417, 395]}, "C23_C13_C12_GPa": {"r²SCAN+rVV10": [121, 93, 116], "r²SCAN": [117, 78, 98], "PBEsol": [118, 93, 113], "LDA": [129, 112, 136]}, "C44_C55_C66_GPa": {"r²SCAN+rVV10": [90, 81, 124], "r²SCAN": [88, 70, 117], "PBEsol": [83, 74, 116], "LDA": [88, 86, 128]}, "gap_eV": {"r²SCAN+rVV10": 4.9, "r²SCAN": 4.93, "PBEsol": 4.32, "LDA": 4.29, "HSE06": 6.07}, "lattice_constants_A": {"r²SCAN+rVV10": [5.242, 5.119, 5.053], "r²SCAN": [5.26, 5.13, 5.066], "PBEsol": [5.238, 5.118, 5.05], "LDA": [5.189, 5.077, 5.008]}, "what_explains_them_in_r²SCAN+rVV10": {"angles_deg": [90.0, 92.1, 90.0], "volume_per_cation_site_A3": 33.87, "density_g_per_cm3": 10.318, "by_element": {"Hf": {"coordination": 6.7, "bond_A": 2.143, "bader_charge_e": 2.74, "mean_born_charge_e": 5.21, "shift_against_O_pm_per_MV_per_cm": 0.76, "shift_against_O_pm_per_percent_of_strain": -1.06}, "O": {"coordination": 3.4, "bond_A": 2.143, "bader_charge_e": -1.37, "mean_born_charge_e": -2.6}}, "mean_stress_in_the_plane_GPa": 7.4, "anions'_mean_polar_shift_A": 0.268, "effective_polar_frequency_per_cm": 290, "ions'_part_of_the_permittivity_33": {"linear": 18.7, "between fields of ±1 MV/cm": 18.7}, "with_the_ions_clamped": {"e33_C_per_m2": 0.61, "C33_GPa": 441}, "ions'_part_of_e33_C_per_m2": {"linear": -2.06, "between strains of ±0.5%": -2.06}}}, "tetragonal (P4₂/nmc)": {"orientation": "It has its fourfold axis at about 45° to the film's normal.", "mean_static_permittivity": {"r²SCAN+rVV10": 35.1, "r²SCAN": 33.2, "PBEsol": 35.9, "LDA": 33.2}, "static_permittivity_normal_to_the_film": {"r²SCAN+rVV10": 29.8, "r²SCAN": 29.9, "PBEsol": 30.5, "LDA": 27.7}, "static_permittivity's_principal_values": {"r²SCAN+rVV10": [17.9, 40.4, 46.9], "r²SCAN": [18.0, 37.2, 44.5], "PBEsol": [19.3, 40.5, 47.9], "LDA": [19.0, 37.6, 42.8]}, "mean_optical_permittivity": {"r²SCAN+rVV10": 4.72, "r²SCAN": 4.68, "PBEsol": 5.12, "LDA": 5.15}, "gap_eV": {"r²SCAN+rVV10": 5.18, "r²SCAN": 5.37, "PBEsol": 4.6, "LDA": 4.52, "HSE06": 6.36}, "lattice_constants_A": {"r²SCAN+rVV10": [5.18, 5.119, 5.041], "r²SCAN": [5.199, 5.13, 5.051], "PBEsol": [5.171, 5.118, 5.039], "LDA": [5.114, 5.077, 5.002]}, "share_of_Hf_and_Zr_with_eight_bonds_of_those_that_vacancies_allow": {"r²SCAN+rVV10": 0.5, "r²SCAN": 0.5, "PBEsol": 0.5, "LDA": 0.5}, "what_explains_them_in_r²SCAN+rVV10": {"angles_deg": [90.0, 92.9, 90.0], "volume_per_cation_site_A3": 33.37, "density_g_per_cm3": 10.473, "by_element": {"Hf": {"coordination": 6.4, "bond_A": 2.127, "bader_charge_e": 2.74, "mean_born_charge_e": 5.21, "shift_against_O_pm_per_MV_per_cm": 1.66}, "O": {"coordination": 3.3, "bond_A": 2.132, "bader_charge_e": -1.37, "mean_born_charge_e": -2.61}}, "mean_stress_in_the_plane_GPa": 1.0, "anions'_mean_tetragonal_shift_along_a_b_c_A": [0.29, 0.0, 0.04], "effective_polar_frequency_per_cm": 226, "ions'_part_of_the_permittivity_33": {"linear": 41.7, "between fields of ±1 MV/cm": 40.9}}}, "monoclinic (P2₁/c)": {"orientation": "It has its long axis (when stress-free) at about 45° to the film's normal, its twofold axis in the film's plane and the normal within its obtuse angle.", "mean_static_permittivity": {"r²SCAN+rVV10": 17.6, "r²SCAN": 17.8, "PBEsol": 18.4, "LDA": 17.7}, "static_permittivity_normal_to_the_film": {"r²SCAN+rVV10": 19.8, "r²SCAN": 19.9, "PBEsol": 20.5, "LDA": 19.6}, "static_permittivity's_principal_values": {"r²SCAN+rVV10": [15.3, 17.3, 20.1], "r²SCAN": [15.1, 17.8, 20.5], "PBEsol": [15.6, 18.3, 21.2], "LDA": [15.3, 17.5, 20.2]}, "mean_optical_permittivity": {"r²SCAN+rVV10": 4.72, "r²SCAN": 4.68, "PBEsol": 5.11, "LDA": 5.14}, "gap_eV": {"r²SCAN+rVV10": 4.91, "r²SCAN": 4.91, "PBEsol": 4.29, "LDA": 4.27, "HSE06": 6.04}, "lattice_constants_A": {"r²SCAN+rVV10": [5.089, 5.119, 4.99], "r²SCAN": [5.119, 5.13, 4.996], "PBEsol": [5.093, 5.118, 4.984], "LDA": [5.036, 5.077, 4.949]}, "what_explains_them_in_r²SCAN+rVV10": {"angles_deg": [90.0, 94.7, 90.0], "volume_per_cation_site_A3": 32.39, "density_g_per_cm3": 10.791, "by_element": {"Hf": {"coordination": 6.7, "bond_A": 2.108, "bader_charge_e": 2.72, "mean_born_charge_e": 5.17, "shift_against_O_pm_per_MV_per_cm": 0.48}, "O": {"coordination": 3.4, "bond_A": 2.105, "bader_charge_e": -1.36, "mean_born_charge_e": -2.58}}, "mean_stress_in_the_plane_GPa": -12.0, "effective_polar_frequency_per_cm": 354, "ions'_part_of_the_permittivity_33": {"linear": 14.2, "between fields of ±1 MV/cm": 14.2}}}}, "changes": {"from": "HfO2, as a (101) film at 0% biaxial strain", "the polar phase's static permittivity normal to the film": {"r²SCAN+rVV10": 0.4, "r²SCAN": 0.6, "PBEsol": 0.5, "LDA": 0.4, "methods_agree_on_the_sign": "yes"}, "the polar phase's e33, in C/m²": {"r²SCAN+rVV10": -0.05, "r²SCAN": -0.22, "PBEsol": -0.06, "LDA": 0.06, "methods_agree_on_the_sign": "no"}, "the polar phase's d33 with its plane clamped, in pm/V": {"r²SCAN+rVV10": 0.85, "r²SCAN": 0.87, "PBEsol": 0.91, "LDA": 0.86, "methods_agree_on_the_sign": "yes"}, "the tetragonal phase's static permittivity normal to the film, with its fourfold axis at about 45° to the film's normal": {"r²SCAN+rVV10": -31.3, "r²SCAN": -57.0, "PBEsol": -34.9, "LDA": -17.8, "methods_agree_on_the_sign": "yes"}}, "r²SCAN+rVV10_structure_of_the_polar_phase": {"cell_A": [[10.482, -0.001, -0.184], [0.0, 10.238, 0.0], [-0.189, -0.001, 10.105]], "fractional_positions": {"Hf": "0.9843 0.9909 0.0007; 0.9843 0.9909 0.5007; 0.0157 0.7564 0.7494; 0.0157 0.7564 0.2494; 0.9843 0.4909 0.0007; 0.9843 0.4909 0.5007; 0.0157 0.2564 0.7494; 0.0157 0.2564 0.2494; 0.7657 0.9937 0.7494; 0.7657 0.9937 0.2494; 0.7343 0.7591 0.0007; 0.7343 0.7591 0.5007; 0.7657 0.4937 0.7494; 0.7657 0.4937 0.2494; 0.7343 0.2591 0.0007; 0.7343 0.2591 0.5007; 0.4843 0.9909 0.0007; 0.4843 0.9909 0.5007; 0.5157 0.7564 0.7494; 0.5157 0.7564 0.2493; 0.4843 0.4909 0.0007; 0.4843 0.4909 0.5007; 0.5157 0.2564 0.7494; 0.5157 0.2564 0.2493; 0.2657 0.9937 0.7494; 0.2657 0.9937 0.2494; 0.2343 0.7591 0.0007; 0.2343 0.7591 0.5007; 0.2657 0.4937 0.7494; 0.2657 0.4937 0.2494; 0.2343 0.2591 0.0007; 0.2343 0.2591 0.5007", "O": "0.8633 0.8576 0.8748; 0.8843 0.8574 0.6248; 0.8633 0.8576 0.3748; 0.8843 0.8574 0.1248; 0.9337 0.5916 0.8225; 0.8186 0.5912 0.5720; 0.9337 0.5917 0.3225; 0.8186 0.5912 0.0720; 0.8633 0.3576 0.8748; 0.8843 0.3574 0.6248; 0.8633 0.3576 0.3748; 0.8843 0.3574 0.1248; 0.9337 0.0916 0.8224; 0.8186 0.0912 0.5720; 0.9337 0.0916 0.3225; 0.8186 0.0912 0.0720; 0.6133 0.8924 0.8749; 0.6343 0.8926 0.6248; 0.6133 0.8924 0.3749; 0.6343 0.8926 0.1248; 0.6837 0.6583 0.8224; 0.5686 0.6588 0.5720; 0.6837 0.6583 0.3224; 0.5686 0.6588 0.0720; 0.6133 0.3924 0.8749; 0.6343 0.3926 0.6248; 0.6133 0.3924 0.3749; 0.6343 0.3926 0.1248; 0.6837 0.1583 0.8224; 0.5686 0.1588 0.5720; 0.6837 0.1583 0.3224; 0.5686 0.1588 0.0720; 0.3633 0.8576 0.8748; 0.3843 0.8574 0.6248; 0.3633 0.8576 0.3748; 0.3843 0.8574 0.1248; 0.4337 0.5917 0.8224; 0.3186 0.5912 0.5720; 0.4337 0.5916 0.3225; 0.3186 0.5912 0.0720; 0.3633 0.3576 0.8748; 0.3843 0.3574 0.6248; 0.3633 0.3576 0.3748; 0.3843 0.3574 0.1248; 0.4337 0.0916 0.8225; 0.3186 0.0912 0.5720; 0.4337 0.0917 0.3225; 0.3186 0.0912 0.0720; 0.1133 0.8924 0.8749; 0.1343 0.8926 0.6248; 0.1133 0.8924 0.3749; 0.1343 0.8926 0.1248; 0.1837 0.6583 0.8224; 0.0686 0.6588 0.5720; 0.1837 0.6583 0.3224; 0.0686 0.6588 0.0720; 0.1133 0.3924 0.8749; 0.1343 0.3926 0.6248; 0.1133 0.3924 0.3749; 0.1343 0.3926 0.1248; 0.1837 0.1583 0.8224; 0.0686 0.1588 0.5720; 0.1837 0.1583 0.3224; 0.0686 0.1588 0.0720"}}, "notes_on_the_results": {"doubts": ["In every method the tetragonal cell has distorted with the cell's own period, and only 50% of the Hf and Zr that could have eight bonds keep them. That can halve its permittivity."]}, "run_times": ["one phase's search with PET-MAD, and its r²SCAN+rVV10 relaxations in our DFT code, 3 runs (96 atoms): 83 to 106 s each on 4 vCPUs (AMD EPYC).", "one phase's r²SCAN+rVV10 relaxations in our DFT code as a clamped film, with starts and steps from PET-MAD, 3 runs (96 atoms): 75 to 476 s each on 8 vCPUs (AMD EPYC, Intel Xeon).", "r²SCAN+rVV10 relaxations and responses to fields and strains, for 3 phases, in our DFT code (96 atoms): 2,795 s on 16 vCPUs (AMD EPYC).", "the phases relaxed again in r²SCAN, in our DFT code, with steps from PET-MAD (96 atoms): 373 s on 8 vCPUs (Intel Xeon).", "r²SCAN relaxations and responses to fields and strains, for 3 phases, in our DFT code (96 atoms): 2,366 s on 16 vCPUs (AMD EPYC).", "the phases relaxed again in PBEsol, in our DFT code, with steps from PET-MAD (96 atoms): 114 s on 8 vCPUs (AMD EPYC).", "PBEsol relaxations and responses to fields and strains, for 3 phases, in our DFT code (96 atoms): 1,914 s on 16 vCPUs (Intel Xeon).", "the phases relaxed again in LDA, in our DFT code, with steps from PET-MAD (96 atoms): 420 s on 8 vCPUs (Intel Xeon).", "LDA relaxations and responses to fields and strains, for 3 phases, in our DFT code (96 atoms): 4,427 s on 16 vCPUs (Intel Xeon).", "HSE06 single points in our DFT code, with a search for lower electronic states (96 atoms): 1,874 s on 16 vCPUs (AMD EPYC 9755)."]}